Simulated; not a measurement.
{"formula": "Fr2YbCl4", "space_group": "I4/mmm", "property": "band gap", "method": {"name": "HSE06, without phonons or spin–orbit coupling, but for the values that name the coupling", "program": "dft", "known_error": "In our tests on two compounds of divalent ytterbium, HSE06's gap without spin–orbit coupling was 0.3 and 0.85 eV narrower than the measured one."}, "notes": ["The change that spin–orbit coupling makes to the gap is from HSE06 made self-consistent with it.", "HSE06 puts ytterbium's filled 4f levels too high, so a gap that starts from them is too narrow, and far too narrow with the coupling.", "The remaining notes are on the crystal's structure and ground state.", "Nearly all the compounds of Fr from which the hull is built are copies of like elements' compounds, so a missing competing phase is likelier than usual.", "r²SCAN binds trivalent Yb too weakly, by about 0.6 eV for each Yb atom beyond its usual error, and divalent YbCl₂ by 0.4, in our tests against measurement.", "r²SCAN puts ytterbium's filled 4f states too high, so the real gap may be much wider than r²SCAN's."], "structure": {"cell": {"a": 5.35, "c": 17.465}, "sites": [["Fr", "4e", 0, 0, 0.3559], ["Yb", "2a", 0, 0, 0], ["Cl", "4c", 0, 0.5, 0], ["Cl", "4e", 0, 0, 0.1557]], "relaxed_in": "r²SCAN+rVV10", "starting_structure": "a guess, made by putting other elements into another crystal's structure, with its cell estimated from like compounds, by learned potentials and a fit to DFT's volumes"}, "values": {"band_gap_eV": 2.47, "gap_type": "direct", "valence_top_at": "Γ", "conduction_bottom_at": "Γ", "least_direct_gap_eV": 2.47, "band_gap_with_spin_orbit_eV": 1.84, "least_direct_gap_with_spin_orbit_eV": 1.84}, "ground_state": {"method": "r²SCAN+rVV10", "program": "dft", "energy_above_hull_meV_per_atom": 7, "band_gap_eV": 0.34, "band_gap_with_spin_orbit_eV": 0.0, "magnetic_order": "none"}, "notes_on_the_results": {"notes": ["The remaining notes are on the crystal's structure and ground state.", "Spin–orbit coupling takes the ground state's density of states at the Fermi level from 0.00 to 0.99 per eV per atom."]}, "run_times": {"this_property": ["HSE06 single point with band energies (7 atoms, 75 k-points, bands at 4 k-points): 7.2 min on 16 vCPUs (Intel Xeon).", "HSE06+SOC single point (7 atoms, 75 k-points): 85 min on 32 vCPUs (Intel Xeon).", "Together these used 47 vCPU-hours."]}}